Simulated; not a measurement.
{"material": "amorphous B₀.₉Al₀.₁O₁.₅ on Ge", "family": "amorphous insulators on silicon, germanium and other cubic channels", "design": {"channel": "Ge", "host": "B", "guest": "Al", "share": 0.1, "nitrogen": 0}, "what": "one cell of amorphous B₀.₉Al₀.₁O₁.₅", "formula": "Al5B47O78", "method": "Quenched from the melt with the learned potential PET-MAD, which also gave the vibrations, and relaxed with its cell in r²SCAN (our DFT code). The gap with vibrations is from one snapshot, so its difference from the gap at rest is noisy. A gap is at Γ. It passes over one filled level for every 20 anions, and up to as many empty ones that are spread over fewer than ten atoms. The optical permittivity is from r²SCAN in VASP.", "check_against_measurements": {"summary": "This method failed its check, against internal photoemission from one group on 12 channels and photoemission from seven groups on silicon. Between channels, a change in the insulator's conduction edge over the channel's valence edge was 0.68 eV off (root mean square), where 0.5 was allowed and predicting no change gives 0.70. A change of insulator was 0.69 eV off for electrons, against 0.64, and 0.87 for holes, against 0.92. Without silica, both were about twice as far off as predicting no change. Against internal photoemission, the conduction edges of insulators other than silica lay 0.5 eV too low on silicon, on average, and 0.5 eV too high on germanium. Barriers for holes were 0.7 eV too high on average, and Al₂O₃'s and HfO₂'s on silicon 0.9 to 2.3 eV too high. Nine of the alloy channels weren't compared, SiGe among them. The channel's gap, which the barrier for electrons subtracts, is unchecked, as are the density, the permittivity and the bonds.", "properties": {}}, "caveats": ["By our own rule, a cell is partly crystallised if its cations' strongest Bragg peak is over half a perfect crystal's. Glassy ones have 0.15 to 0.4 of it, and some lie between.", "The hybrid's gaps of these glasses can miss those of real films by about 2 eV either way. Silica's is 9.9 eV against a measured 8.9 (Afanas'ev and Stesmans, 2000)."], "quench_ps": 14.1, "partly_crystallised": false, "density_g_cm3": 1.729, "optical_permittivity_zz": 2.028, "gap_ev": {"r2scan": 5.949, "hse06": 7.037, "dielectric_dependent_pbe0": 10.222, "dielectric_dependent_pbe0_with_vibrations": 9.278}, "cations": {"Al": {"anions_around": 4.0, "median_bond_angstrom": 1.732}, "B": {"anions_around": 3.0, "median_bond_angstrom": 1.366}}, "largest_force_left_ev_angstrom": 0.045, "structure_from_learned_potential": {"lattice_angstrom": [[12.263, 0.0, 0.0], [0.0, 12.263, 0.0], [0.0, 0.0, 12.263]], "sites_fractional": [["B", 0.3232, 0.6302, 0.675], ["B", 0.844, 0.4677, 0.9978], ["B", 0.4224, 0.8591, 0.0368], ["O", 0.2989, 0.6428, 0.9693], ["O", 0.2768, 0.9561, 0.572], ["Al", 0.9631, 0.5266, 0.2674], ["B", 0.2394, 0.9364, 0.1293], ["B", 0.8691, 0.8744, 0.3155], ["O", 0.44, 0.0412, 0.5293], ["O", 0.4987, 0.8959, 0.9684], ["O", 0.8234, 0.5731, 0.9616], ["B", 0.1677, 0.9304, 0.5607], ["O", 0.6225, 0.2681, 0.6299], ["O", 0.2682, 0.342, 0.7434], ["O", 0.7897, 0.428, 0.0843], ["O", 0.2795, 0.2249, 0.5918], ["O", 0.7861, 0.562, 0.7697], ["B", 0.0442, 0.3044, 0.3371], ["B", 0.3881, 0.6546, 0.0361], ["O", 0.1142, 0.674, 0.0144], ["Al", 0.2923, 0.6503, 0.357], ["O", 0.0345, 0.5649, 0.1517], ["O", 0.5785, 0.5268, 0.4342], ["O", 0.2166, 0.8109, 0.9214], ["O", 0.4991, 0.0292, 0.1679], ["B", 0.5473, 0.2084, 0.396], ["O", 0.8217, 0.0834, 0.106], ["O", 0.2433, 0.6964, 0.6331], ["O", 0.6632, 0.4361, 0.2294], ["B", 0.5475, 0.0345, 0.4945], ["O", 0.5003, 0.2711, 0.4784], ["O", 0.7863, 0.8017, 0.313], ["O", 0.2714, 0.5419, 0.2682], ["B", 0.7915, 0.0148, 0.1897], ["O", 0.1277, 0.9031, 0.4584], ["O", 0.4479, 0.569, 0.0688], ["B", 0.65, 0.0428, 0.7661], ["O", 0.0548, 0.3179, 0.8431], ["O", 0.9911, 0.6175, 0.3762], ["B", 0.334, 0.2944, 0.6578], ["B", 0.8524, 0.0021, 0.7781], ["O", 0.0101, 0.2387, 0.4229], ["B", 0.473, 0.5318, 0.3976], ["B", 0.2088, 0.2892, 0.2091], ["O", 0.1253, 0.2585, 0.273], ["O", 0.5331, 0.7644, 0.8316], ["O", 0.7968, 0.7296, 0.8551], ["B", 0.7583, 0.4695, 0.1863], ["B", 0.0282, 0.9384, 0.4196], ["B", 0.0455, 0.1394, 0.4539], ["O", 0.7547, 0.0333, 0.7309], ["Al", 0.1733, 0.2517, 0.8269], ["B", 0.2772, 0.1995, 0.0325], ["B", 0.292, 0.8875, 0.3162], ["O", 0.8701, 0.9594, 0.2432], ["B", 0.6066, 0.0585, 0.157], ["O", 0.1268, 0.9781, 0.8767], ["O", 0.475, 0.3802, 0.1054], ["B", 0.8192, 0.4638, 0.7305], ["O", 0.4018, 0.6049, 0.4345], ["O", 0.2565, 0.1992, 0.9257], ["O", 0.9571, 0.8614, 0.383], ["O", 0.1559, 0.1473, 0.7222], ["B", 0.6944, 0.3223, 0.696], ["O", 0.3461, 0.4333, 0.973], ["B", 0.73, 0.7188, 0.3552], ["O", 0.5708, 0.9709, 0.7321], ["B", 0.777, 0.8354, 0.8694], ["Al", 0.0772, 0.018, 0.7521], ["O", 0.4158, 0.6673, 0.7195], ["B", 0.7431, 0.1336, 0.0447], ["B", 0.0546, 0.6423, 0.4542], ["O", 0.2351, 0.9474, 0.2367], ["O", 0.4412, 0.4536, 0.3164], ["O", 0.5489, 0.2435, 0.2934], ["B", 0.2472, 0.4843, 0.9573], ["O", 0.6355, 0.13, 0.0769], ["O", 0.1715, 0.4891, 0.0387], ["O", 0.1032, 0.9287, 0.6479], ["O", 0.4087, 0.7583, 0.0751], ["B", 0.4111, 0.0504, 0.1072], ["O", 0.2118, 0.2498, 0.1054], ["O", 0.0515, 0.6657, 0.5673], ["O", 0.5193, 0.8102, 0.6408], ["O", 0.2953, 0.3487, 0.2497], ["O", 0.1575, 0.9306, 0.0598], ["B", 0.523, 0.2853, 0.5848], ["B", 0.5724, 0.8434, 0.8993], ["O", 0.6292, 0.6809, 0.316], ["O", 0.125, 0.1277, 0.5327], ["B", 0.5677, 0.9111, 0.6377], ["B", 0.1633, 0.9074, 0.9475], ["B", 0.7008, 0.1998, 0.8625], ["O", 0.943, 0.0568, 0.7549], ["O", 0.678, 0.8724, 0.9112], ["O", 0.6827, 0.0034, 0.2162], ["B", 0.206, 0.7109, 0.9684], ["B", 0.8044, 0.6193, 0.8635], ["O", 0.6077, 0.9524, 0.5414], ["O", 0.3491, 0.9483, 0.3895], ["O", 0.7681, 0.1845, 0.9497], ["O", 0.2963, 0.7797, 0.3067], ["O", 0.0016, 0.4011, 0.3198], ["O", 0.9997, 0.0461, 0.4145], ["O", 0.7427, 0.6495, 0.4462], ["O", 0.9172, 0.4171, 0.754], ["O", 0.367, 0.142, 0.0749], ["B", 0.3536, 0.9801, 0.4955], ["B", 0.4887, 0.751, 0.7301], ["O", 0.213, 0.4938, 0.8482], ["O", 0.748, 0.4116, 0.6598], ["B", 0.9644, 0.3801, 0.8493], ["O", 0.4392, 0.32, 0.6542], ["O", 0.9203, 0.4032, 0.9486], ["B", 0.6457, 0.6086, 0.4033], ["O", 0.8549, 0.9097, 0.8432], ["B", 0.2639, 0.4573, 0.7588], ["B", 0.4245, 0.4574, 0.0498], ["B", 0.3282, 0.4497, 0.2764], ["Al", 0.5426, 0.3702, 0.2294], ["O", 0.6211, 0.1246, 0.8351], ["O", 0.3527, 0.9452, 0.0806], ["O", 0.8256, 0.536, 0.2418], ["O", 0.1785, 0.6487, 0.4501], ["O", 0.3036, 0.5185, 0.6767], ["B", 0.1853, 0.1687, 0.6139], ["O", 0.5902, 0.1071, 0.424], ["B", 0.1628, 0.6727, 0.5625], ["O", 0.7183, 0.2897, 0.8008], ["B", 0.104, 0.5733, 0.071]]}, "structure_after_r2scan": {"lattice_angstrom": [[12.088, 0.447, -0.617], [0.447, 12.239, 0.468], [-0.617, 0.468, 12.341]], "sites_fractional": [["B", 0.3205, 0.6317, 0.712], ["B", 0.8405, 0.4338, 0.032], ["B", 0.4506, 0.8847, 0.019], ["O", 0.2784, 0.6778, 0.9644], ["O", 0.2751, 0.964, 0.5589], ["Al", 0.9834, 0.5216, 0.2691], ["B", 0.2935, 0.9576, 0.1158], ["B", 0.912, 0.841, 0.2948], ["O", 0.3796, 0.0313, 0.4218], ["O", 0.5384, 0.907, 0.9665], ["O", 0.8553, 0.543, 0.003], ["B", 0.1811, 0.9273, 0.6008], ["O", 0.5774, 0.3343, 0.6264], ["O", 0.2254, 0.3504, 0.7457], ["O", 0.7869, 0.4059, 0.1194], ["O", 0.2239, 0.2482, 0.5898], ["O", 0.7514, 0.5927, 0.8289], ["B", 0.0705, 0.2874, 0.312], ["B", 0.3798, 0.6865, 0.0206], ["O", 0.1018, 0.7068, 0.0289], ["Al", 0.2718, 0.6474, 0.3574], ["O", 0.0504, 0.6012, 0.1786], ["O", 0.593, 0.5617, 0.4327], ["O", 0.1734, 0.8496, 0.9258], ["O", 0.5523, 0.0552, 0.1412], ["B", 0.5247, 0.2145, 0.4217], ["O", 0.8655, 0.0227, 0.0447], ["O", 0.2554, 0.7055, 0.6391], ["O", 0.6881, 0.4393, 0.2712], ["B", 0.489, 0.021, 0.4641], ["O", 0.4562, 0.2676, 0.4907], ["O", 0.8317, 0.771, 0.2766], ["O", 0.2557, 0.5176, 0.3141], ["B", 0.8459, 0.9779, 0.1459], ["O", 0.1048, 0.8739, 0.535], ["O", 0.4487, 0.5995, 0.0625], ["B", 0.6426, 0.0193, 0.7148], ["O", 0.0161, 0.3095, 0.8523], ["O", 0.0116, 0.5647, 0.4019], ["B", 0.2825, 0.3108, 0.6574], ["B", 0.8494, 0.9644, 0.7342], ["O", 0.0175, 0.2106, 0.3711], ["B", 0.4831, 0.5604, 0.3975], ["B", 0.2432, 0.295, 0.2207], ["O", 0.18, 0.257, 0.2972], ["O", 0.5434, 0.7636, 0.8504], ["O", 0.8418, 0.7237, 0.9276], ["B", 0.7711, 0.4648, 0.2111], ["B", 0.0366, 0.911, 0.4431], ["B", 0.0435, 0.1192, 0.4373], ["O", 0.7413, 0.9802, 0.6849], ["Al", 0.1422, 0.253, 0.8348], ["B", 0.2824, 0.221, 0.0422], ["B", 0.282, 0.8552, 0.2902], ["O", 0.9273, 0.9176, 0.2117], ["B", 0.6587, 0.0531, 0.1138], ["O", 0.093, 0.0329, 0.8932], ["O", 0.5026, 0.4134, 0.1241], ["B", 0.766, 0.4977, 0.7792], ["O", 0.4046, 0.6297, 0.4263], ["O", 0.2473, 0.2165, 0.9369], ["O", 0.9798, 0.8334, 0.3913], ["O", 0.1204, 0.1652, 0.724], ["B", 0.6503, 0.3624, 0.7084], ["O", 0.3413, 0.455, 0.0014], ["B", 0.7669, 0.7007, 0.3239], ["O", 0.5498, 0.9617, 0.7012], ["B", 0.8055, 0.8217, 0.8739], ["Al", 0.0661, 0.0278, 0.7532], ["O", 0.4156, 0.6564, 0.7676], ["B", 0.782, 0.0848, 0.9801], ["B", 0.0669, 0.6171, 0.471], ["O", 0.3215, 0.9347, 0.2217], ["O", 0.4549, 0.4741, 0.3278], ["O", 0.5582, 0.2633, 0.3332], ["B", 0.2313, 0.49, 0.9803], ["O", 0.6791, 0.1055, 0.0174], ["O", 0.1653, 0.5164, 0.0581], ["O", 0.1646, 0.9429, 0.7031], ["O", 0.4056, 0.792, 0.0435], ["B", 0.4494, 0.078, 0.0928], ["O", 0.2219, 0.2684, 0.1151], ["O", 0.0696, 0.6381, 0.5815], ["O", 0.4959, 0.7869, 0.6555], ["O", 0.3327, 0.354, 0.2493], ["O", 0.1933, 0.9712, 0.063], ["B", 0.4748, 0.3095, 0.5878], ["B", 0.5963, 0.8443, 0.8979], ["O", 0.6554, 0.6853, 0.287], ["O", 0.0857, 0.1238, 0.5451], ["B", 0.5269, 0.8889, 0.6244], ["B", 0.1488, 0.9523, 0.9579], ["B", 0.7074, 0.1767, 0.8068], ["O", 0.93, 0.0232, 0.7009], ["O", 0.7015, 0.8698, 0.8883], ["O", 0.7415, 0.9951, 0.1811], ["B", 0.1823, 0.7458, 0.9739], ["B", 0.8171, 0.618, 0.9202], ["O", 0.5269, 0.9193, 0.5169], ["O", 0.2673, 0.8798, 0.3944], ["O", 0.7943, 0.1245, 0.8773], ["O", 0.262, 0.7563, 0.2581], ["O", 0.02, 0.3831, 0.2731], ["O", 0.0212, 0.0188, 0.4029], ["O", 0.7748, 0.643, 0.4278], ["O", 0.8662, 0.4375, 0.7904], ["O", 0.3875, 0.1711, 0.0854], ["B", 0.3075, 0.9581, 0.457], ["B", 0.4865, 0.7381, 0.756], ["O", 0.1847, 0.4749, 0.875], ["O", 0.6765, 0.468, 0.7132], ["B", 0.9231, 0.3668, 0.8723], ["O", 0.3873, 0.3352, 0.6503], ["O", 0.883, 0.3539, 0.9729], ["B", 0.6676, 0.6217, 0.3873], ["O", 0.8742, 0.8786, 0.8151], ["B", 0.2362, 0.4562, 0.7856], ["B", 0.4322, 0.4866, 0.0644], ["B", 0.3406, 0.4484, 0.2987], ["Al", 0.5615, 0.3875, 0.2576], ["O", 0.6279, 0.1183, 0.7576], ["O", 0.3927, 0.9807, 0.0566], ["O", 0.8406, 0.542, 0.2392], ["O", 0.1748, 0.6679, 0.4556], ["O", 0.288, 0.527, 0.7251], ["B", 0.1424, 0.1826, 0.6163], ["O", 0.555, 0.1038, 0.4526], ["B", 0.1694, 0.682, 0.569], ["O", 0.7038, 0.287, 0.7878], ["B", 0.1037, 0.6058, 0.0906]]}, "run_times": ["r²SCAN and HSE06 on the channel's crystal in our DFT code (8 atoms): 44 s on 16 vCPUs (Intel Xeon).", "melt, quench and vibrations of the glass with PET-MAD, 6 runs (130 atoms): 1,109 to 1,446 s each on 4 vCPUs (Intel Xeon).", "r²SCAN relaxation of the glass in our DFT code, 6 runs (130 atoms): 233 to 2,054 s each on 16 vCPUs (AMD EPYC, Intel Xeon).", "levels of the glass in our DFT code, once with HSE06 and twice with dielectric-dependent PBE0, 6 runs (130 atoms): 219 to 491 s each on 16 vCPUs (AMD EPYC, Intel Xeon).", "melt and quench of the insulator on the channel with PET-MAD, 10 runs (264 atoms): 1,497 to 3,263 s each on 16 vCPUs (AMD EPYC).", "r²SCAN relaxation of the stack in our DFT code, 10 runs (264 atoms): 320 to 585 s each on 16 vCPUs (AMD EPYC, Intel Xeon)."]}